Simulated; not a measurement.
{"series": "on α-cristobalite SiO₂(101) with 4.9 single silanols per nm²: first InEt₃ binds at O–H and loses Et as C₂H₆; and in this step HY replaces the grafted group's Et with Y, releasing C₂H₆", "what_changes": "the molecule HY", "about": "These values are gathered from the members' own records, and the series may have further members that aren't given here. A pair of members is compared in the methods that have both. The methods disagree on it if two put it in opposite orders, each by more than any stated margin, and it's otherwise too close to tell if one is within that margin. Signs are counted likewise. A percentage is null where the mean size is within the margin. Agreement between methods doesn't show that they're right.", "quantities": [{"quantity": "the barrier from the lowest earlier minimum on the surface to the saddle, in eV", "methods_and_checks": ["Plane-wave PAW DFT on slabs in VASP 6.6.1, with no zero-point terms. A learned potential proposed the structures, r²SCAN+rVV10 converged them, and any other method is a single point on those. This sort of step missed our check against measurements. Against 4 measured apparent activation energies, of silanes with silica's OH and of water with Al–CH₃, with zero-point terms added, r²SCAN+rVV10 was off by 0.27 eV on average (31% of their mean size), and too low in 2. On the same structures the error was 0.26 eV (30%) in HSE06-D3(BJ), 0.28 eV (33%) in rev-vdW-DF2, 0.48 eV (56%) in RPBE. Of 5 differences over 0.3 eV between those cases, r²SCAN+rVV10 had the right sign in 3, and was off by 0.45 eV (55%) on average. One reference was measured in supercritical CO₂, and one is our slope through two measured rates. No barrier of a metal precursor, or on a nitride, was checked. As a rough test of energies, one molecule's ligand exchanges in r²SCAN+rVV10 released this share of a whole cycle's measured heat, which includes the film's condensation: 72% for Al₂O₃. These checks, and any counts of repeated searches, are from calculations in our DFT code, another code. On our DFT code's structures for 81 cases, VASP's barriers and energies differed from that code's by a mean 0.016 eV in r²SCAN+rVV10 (1.4% of their mean size), by 0.009 eV or less in HSE06-D3(BJ) and RPBE (under 1%), and by 0.031 eV in rev-vdW-DF2 (3%). In the 38 quickest of 64 cases that were repeated whole, r²SCAN+rVV10's values differed by a median 0.013 eV (1%). But three of those searches ended with another path or site, and had values up to fourfold, or 1.5 eV, apart. RPBE has no dispersion term, so can put a state that dispersion binds, as it does a large adsorbed molecule, far too high. The methods' agreement is therefore also counted without it. A value “on a cluster” is a hybrid's on the slab, corrected to the named method on a cluster that is cut from it, and so isn't independent of that hybrid's."], "members": [{"member": "H₂O", "r²SCAN+rVV10": 1.07, "CCSD(T) on a cluster": 1.32, "HSE06-D3(BJ)": 1.17, "rev-vdW-DF2": 1.03, "RPBE": 1.13, "ωB97M-V on a cluster": 1.3}, {"member": "NH₃", "note": "Its own record lists a doubt.", "r²SCAN+rVV10": 1.08, "CCSD(T) on a cluster": 1.36, "HSE06-D3(BJ)": 1.24, "rev-vdW-DF2": 1.14, "RPBE": 1.4, "ωB97M-V on a cluster": 1.29}], "agreement": {"margin": 0.03, "all methods but CCSD(T) on a cluster and RPBE and ωB97M-V on a cluster": {"on_each_member's_sign": {"agree": 2, "disagree": 0}, "on_each_pair's_order": {"agree": 0, "disagree": 0, "too_close_to_tell": 1}}, "all methods": {"on_each_member's_sign": {"agree": 2, "disagree": 0}, "on_each_pair's_order": {"agree": 0, "disagree": 0, "too_close_to_tell": 1}}, "HSE06-D3(BJ) against r²SCAN+rVV10": {"on_each_member's_sign": {"agree": 2, "disagree": 0}, "on_each_pair's_order": {"agree": 0, "disagree": 0, "too_close_to_tell": 1}, "mean_difference": 0.13, "mean_absolute_difference_as_percent_of_the_mean_size": 12.1, "mean_absolute_difference_in_changes_between_members_as_percent_of_their_mean_size": null}, "rev-vdW-DF2 against r²SCAN+rVV10": {"on_each_member's_sign": {"agree": 2, "disagree": 0}, "on_each_pair's_order": {"agree": 0, "disagree": 0, "too_close_to_tell": 1}, "mean_difference": 0.01, "mean_absolute_difference_as_percent_of_the_mean_size": 4.7, "mean_absolute_difference_in_changes_between_members_as_percent_of_their_mean_size": null}, "CCSD(T) on a cluster against r²SCAN+rVV10": {"on_each_member's_sign": {"agree": 2, "disagree": 0}, "on_each_pair's_order": {"agree": 0, "disagree": 0, "too_close_to_tell": 1}, "mean_difference": 0.265, "mean_absolute_difference_as_percent_of_the_mean_size": 24.7, "mean_absolute_difference_in_changes_between_members_as_percent_of_their_mean_size": null}, "RPBE against r²SCAN+rVV10": {"on_each_member's_sign": {"agree": 2, "disagree": 0}, "on_each_pair's_order": {"agree": 0, "disagree": 0, "too_close_to_tell": 1}, "mean_difference": 0.19, "mean_absolute_difference_as_percent_of_the_mean_size": 17.7, "mean_absolute_difference_in_changes_between_members_as_percent_of_their_mean_size": null}, "ωB97M-V on a cluster against r²SCAN+rVV10": {"on_each_member's_sign": {"agree": 2, "disagree": 0}, "on_each_pair's_order": {"agree": 0, "disagree": 0, "too_close_to_tell": 1}, "mean_difference": 0.22, "mean_absolute_difference_as_percent_of_the_mean_size": 20.5, "mean_absolute_difference_in_changes_between_members_as_percent_of_their_mean_size": null}}}, {"quantity": "the largest rise on the whole way from the reactants to the products, any desorption included, in eV", "methods_and_checks": ["Plane-wave PAW DFT on slabs in VASP 6.6.1, with no zero-point terms. A learned potential proposed the structures, r²SCAN+rVV10 converged them, and any other method is a single point on those. This sort of step missed our check against measurements. Against 4 measured apparent activation energies, of silanes with silica's OH and of water with Al–CH₃, with zero-point terms added, r²SCAN+rVV10 was off by 0.27 eV on average (31% of their mean size), and too low in 2. On the same structures the error was 0.26 eV (30%) in HSE06-D3(BJ), 0.28 eV (33%) in rev-vdW-DF2, 0.48 eV (56%) in RPBE. Of 5 differences over 0.3 eV between those cases, r²SCAN+rVV10 had the right sign in 3, and was off by 0.45 eV (55%) on average. One reference was measured in supercritical CO₂, and one is our slope through two measured rates. No barrier of a metal precursor, or on a nitride, was checked. As a rough test of energies, one molecule's ligand exchanges in r²SCAN+rVV10 released this share of a whole cycle's measured heat, which includes the film's condensation: 72% for Al₂O₃. These checks, and any counts of repeated searches, are from calculations in our DFT code, another code. On our DFT code's structures for 81 cases, VASP's barriers and energies differed from that code's by a mean 0.016 eV in r²SCAN+rVV10 (1.4% of their mean size), by 0.009 eV or less in HSE06-D3(BJ) and RPBE (under 1%), and by 0.031 eV in rev-vdW-DF2 (3%). In the 38 quickest of 64 cases that were repeated whole, r²SCAN+rVV10's values differed by a median 0.013 eV (1%). But three of those searches ended with another path or site, and had values up to fourfold, or 1.5 eV, apart. RPBE has no dispersion term, so can put a state that dispersion binds, as it does a large adsorbed molecule, far too high. The methods' agreement is therefore also counted without it. A value “on a cluster” is a hybrid's on the slab, corrected to the named method on a cluster that is cut from it, and so isn't independent of that hybrid's."], "members": [{"member": "H₂O", "r²SCAN+rVV10": 1.07, "CCSD(T) on a cluster": 1.32, "HSE06-D3(BJ)": 1.17, "rev-vdW-DF2": 1.03, "RPBE": 1.13, "ωB97M-V on a cluster": 1.3}, {"member": "NH₃", "note": "Its own record lists a doubt.", "r²SCAN+rVV10": 1.08, "CCSD(T) on a cluster": 1.36, "HSE06-D3(BJ)": 1.24, "rev-vdW-DF2": 1.14, "RPBE": 1.4, "ωB97M-V on a cluster": 1.29}], "agreement": {"margin": 0.03, "all methods but CCSD(T) on a cluster and RPBE and ωB97M-V on a cluster": {"on_each_member's_sign": {"agree": 2, "disagree": 0}, "on_each_pair's_order": {"agree": 0, "disagree": 0, "too_close_to_tell": 1}}, "all methods": {"on_each_member's_sign": {"agree": 2, "disagree": 0}, "on_each_pair's_order": {"agree": 0, "disagree": 0, "too_close_to_tell": 1}}, "HSE06-D3(BJ) against r²SCAN+rVV10": {"on_each_member's_sign": {"agree": 2, "disagree": 0}, "on_each_pair's_order": {"agree": 0, "disagree": 0, "too_close_to_tell": 1}, "mean_difference": 0.13, "mean_absolute_difference_as_percent_of_the_mean_size": 12.1, "mean_absolute_difference_in_changes_between_members_as_percent_of_their_mean_size": null}, "rev-vdW-DF2 against r²SCAN+rVV10": {"on_each_member's_sign": {"agree": 2, "disagree": 0}, "on_each_pair's_order": {"agree": 0, "disagree": 0, "too_close_to_tell": 1}, "mean_difference": 0.01, "mean_absolute_difference_as_percent_of_the_mean_size": 4.7, "mean_absolute_difference_in_changes_between_members_as_percent_of_their_mean_size": null}, "CCSD(T) on a cluster against r²SCAN+rVV10": {"on_each_member's_sign": {"agree": 2, "disagree": 0}, "on_each_pair's_order": {"agree": 0, "disagree": 0, "too_close_to_tell": 1}, "mean_difference": 0.265, "mean_absolute_difference_as_percent_of_the_mean_size": 24.7, "mean_absolute_difference_in_changes_between_members_as_percent_of_their_mean_size": null}, "RPBE against r²SCAN+rVV10": {"on_each_member's_sign": {"agree": 2, "disagree": 0}, "on_each_pair's_order": {"agree": 0, "disagree": 0, "too_close_to_tell": 1}, "mean_difference": 0.19, "mean_absolute_difference_as_percent_of_the_mean_size": 17.7, "mean_absolute_difference_in_changes_between_members_as_percent_of_their_mean_size": null}, "ωB97M-V on a cluster against r²SCAN+rVV10": {"on_each_member's_sign": {"agree": 2, "disagree": 0}, "on_each_pair's_order": {"agree": 0, "disagree": 0, "too_close_to_tell": 1}, "mean_difference": 0.22, "mean_absolute_difference_as_percent_of_the_mean_size": 20.5, "mean_absolute_difference_in_changes_between_members_as_percent_of_their_mean_size": null}}}, {"quantity": "the saddle's energy from the gas, in eV", "methods_and_checks": ["Plane-wave PAW DFT on slabs in VASP 6.6.1, with no zero-point terms. A learned potential proposed the structures, r²SCAN+rVV10 converged them, and any other method is a single point on those. This sort of step missed our check against measurements. Against 4 measured apparent activation energies, of silanes with silica's OH and of water with Al–CH₃, with zero-point terms added, r²SCAN+rVV10 was off by 0.27 eV on average (31% of their mean size), and too low in 2. On the same structures the error was 0.26 eV (30%) in HSE06-D3(BJ), 0.28 eV (33%) in rev-vdW-DF2, 0.48 eV (56%) in RPBE. Of 5 differences over 0.3 eV between those cases, r²SCAN+rVV10 had the right sign in 3, and was off by 0.45 eV (55%) on average. One reference was measured in supercritical CO₂, and one is our slope through two measured rates. No barrier of a metal precursor, or on a nitride, was checked. As a rough test of energies, one molecule's ligand exchanges in r²SCAN+rVV10 released this share of a whole cycle's measured heat, which includes the film's condensation: 72% for Al₂O₃. These checks, and any counts of repeated searches, are from calculations in our DFT code, another code. On our DFT code's structures for 81 cases, VASP's barriers and energies differed from that code's by a mean 0.016 eV in r²SCAN+rVV10 (1.4% of their mean size), by 0.009 eV or less in HSE06-D3(BJ) and RPBE (under 1%), and by 0.031 eV in rev-vdW-DF2 (3%). In the 38 quickest of 64 cases that were repeated whole, r²SCAN+rVV10's values differed by a median 0.013 eV (1%). But three of those searches ended with another path or site, and had values up to fourfold, or 1.5 eV, apart. RPBE has no dispersion term, so can put a state that dispersion binds, as it does a large adsorbed molecule, far too high. The methods' agreement is therefore also counted without it. A value “on a cluster” is a hybrid's on the slab, corrected to the named method on a cluster that is cut from it, and so isn't independent of that hybrid's."], "members": [{"member": "H₂O", "r²SCAN+rVV10": 0.28, "CCSD(T) on a cluster": 0.58, "HSE06-D3(BJ)": 0.41, "rev-vdW-DF2": 0.36, "RPBE": 0.67, "ωB97M-V on a cluster": 0.54}, {"member": "NH₃", "note": "Its own record lists a doubt.", "r²SCAN+rVV10": 0.28, "CCSD(T) on a cluster": 0.54, "HSE06-D3(BJ)": 0.41, "rev-vdW-DF2": 0.4, "RPBE": 0.78, "ωB97M-V on a cluster": 0.49}], "agreement": {"margin": 0.03, "all methods but CCSD(T) on a cluster and RPBE and ωB97M-V on a cluster": {"on_each_member's_sign": {"agree": 2, "disagree": 0}, "on_each_pair's_order": {"agree": 0, "disagree": 0, "too_close_to_tell": 1}}, "all methods": {"on_each_member's_sign": {"agree": 2, "disagree": 0}, "on_each_pair's_order": {"agree": 0, "disagree": 1}}, "HSE06-D3(BJ) against r²SCAN+rVV10": {"on_each_member's_sign": {"agree": 2, "disagree": 0}, "on_each_pair's_order": {"agree": 0, "disagree": 0, "too_close_to_tell": 1}, "mean_difference": 0.13, "mean_absolute_difference_as_percent_of_the_mean_size": 46.4, "mean_absolute_difference_in_changes_between_members_as_percent_of_their_mean_size": null}, "rev-vdW-DF2 against r²SCAN+rVV10": {"on_each_member's_sign": {"agree": 2, "disagree": 0}, "on_each_pair's_order": {"agree": 0, "disagree": 0, "too_close_to_tell": 1}, "mean_difference": 0.1, "mean_absolute_difference_as_percent_of_the_mean_size": 35.7, "mean_absolute_difference_in_changes_between_members_as_percent_of_their_mean_size": null}, "CCSD(T) on a cluster against r²SCAN+rVV10": {"on_each_member's_sign": {"agree": 2, "disagree": 0}, "on_each_pair's_order": {"agree": 0, "disagree": 0, "too_close_to_tell": 1}, "mean_difference": 0.28, "mean_absolute_difference_as_percent_of_the_mean_size": 100.0, "mean_absolute_difference_in_changes_between_members_as_percent_of_their_mean_size": null}, "RPBE against r²SCAN+rVV10": {"on_each_member's_sign": {"agree": 2, "disagree": 0}, "on_each_pair's_order": {"agree": 0, "disagree": 0, "too_close_to_tell": 1}, "mean_difference": 0.445, "mean_absolute_difference_as_percent_of_the_mean_size": 158.9, "mean_absolute_difference_in_changes_between_members_as_percent_of_their_mean_size": null}, "ωB97M-V on a cluster against r²SCAN+rVV10": {"on_each_member's_sign": {"agree": 2, "disagree": 0}, "on_each_pair's_order": {"agree": 0, "disagree": 0, "too_close_to_tell": 1}, "mean_difference": 0.235, "mean_absolute_difference_as_percent_of_the_mean_size": 83.9, "mean_absolute_difference_in_changes_between_members_as_percent_of_their_mean_size": null}}}, {"quantity": "the adsorption energy, in eV", "methods_and_checks": ["Plane-wave PAW DFT on slabs in VASP 6.6.1, with no zero-point terms. A learned potential proposed the structures, r²SCAN+rVV10 converged them, and any other method is a single point on those. This sort of step missed our check against measurements. Against 4 measured apparent activation energies, of silanes with silica's OH and of water with Al–CH₃, with zero-point terms added, r²SCAN+rVV10 was off by 0.27 eV on average (31% of their mean size), and too low in 2. On the same structures the error was 0.26 eV (30%) in HSE06-D3(BJ), 0.28 eV (33%) in rev-vdW-DF2, 0.48 eV (56%) in RPBE. Of 5 differences over 0.3 eV between those cases, r²SCAN+rVV10 had the right sign in 3, and was off by 0.45 eV (55%) on average. One reference was measured in supercritical CO₂, and one is our slope through two measured rates. No barrier of a metal precursor, or on a nitride, was checked. As a rough test of energies, one molecule's ligand exchanges in r²SCAN+rVV10 released this share of a whole cycle's measured heat, which includes the film's condensation: 72% for Al₂O₃. These checks, and any counts of repeated searches, are from calculations in our DFT code, another code. On our DFT code's structures for 81 cases, VASP's barriers and energies differed from that code's by a mean 0.016 eV in r²SCAN+rVV10 (1.4% of their mean size), by 0.009 eV or less in HSE06-D3(BJ) and RPBE (under 1%), and by 0.031 eV in rev-vdW-DF2 (3%). In the 38 quickest of 64 cases that were repeated whole, r²SCAN+rVV10's values differed by a median 0.013 eV (1%). But three of those searches ended with another path or site, and had values up to fourfold, or 1.5 eV, apart. RPBE has no dispersion term, so can put a state that dispersion binds, as it does a large adsorbed molecule, far too high. The methods' agreement is therefore also counted without it. A value “on a cluster” is a hybrid's on the slab, corrected to the named method on a cluster that is cut from it, and so isn't independent of that hybrid's."], "members": [{"member": "H₂O", "note": "In its adsorbed state a bond of the surface's own has already changed.", "r²SCAN+rVV10": -0.79, "CCSD(T) on a cluster": -0.74, "HSE06-D3(BJ)": -0.76, "rev-vdW-DF2": -0.67, "RPBE": -0.47, "ωB97M-V on a cluster": -0.75}, {"member": "NH₃", "note": "Its own record lists a doubt. In its adsorbed state a bond of the surface's own has already changed.", "r²SCAN+rVV10": -0.8, "CCSD(T) on a cluster": -0.82, "HSE06-D3(BJ)": -0.83, "rev-vdW-DF2": -0.73, "RPBE": -0.62, "ωB97M-V on a cluster": -0.8}], "agreement": {"margin": 0.03, "all methods but CCSD(T) on a cluster and RPBE and ωB97M-V on a cluster": {"on_each_member's_sign": {"agree": 2, "disagree": 0}, "on_each_pair's_order": {"agree": 0, "disagree": 0, "too_close_to_tell": 1}}, "all methods": {"on_each_member's_sign": {"agree": 2, "disagree": 0}, "on_each_pair's_order": {"agree": 0, "disagree": 0, "too_close_to_tell": 1}}, "HSE06-D3(BJ) against r²SCAN+rVV10": {"on_each_member's_sign": {"agree": 2, "disagree": 0}, "on_each_pair's_order": {"agree": 0, "disagree": 0, "too_close_to_tell": 1}, "mean_difference": 0.0, "mean_absolute_difference_as_percent_of_the_mean_size": 3.8, "mean_absolute_difference_in_changes_between_members_as_percent_of_their_mean_size": null}, "rev-vdW-DF2 against r²SCAN+rVV10": {"on_each_member's_sign": {"agree": 2, "disagree": 0}, "on_each_pair's_order": {"agree": 0, "disagree": 0, "too_close_to_tell": 1}, "mean_difference": 0.095, "mean_absolute_difference_as_percent_of_the_mean_size": 11.9, "mean_absolute_difference_in_changes_between_members_as_percent_of_their_mean_size": null}, "CCSD(T) on a cluster against r²SCAN+rVV10": {"on_each_member's_sign": {"agree": 2, "disagree": 0}, "on_each_pair's_order": {"agree": 0, "disagree": 0, "too_close_to_tell": 1}, "mean_difference": 0.015, "mean_absolute_difference_as_percent_of_the_mean_size": 4.4, "mean_absolute_difference_in_changes_between_members_as_percent_of_their_mean_size": null}, "RPBE against r²SCAN+rVV10": {"on_each_member's_sign": {"agree": 2, "disagree": 0}, "on_each_pair's_order": {"agree": 0, "disagree": 0, "too_close_to_tell": 1}, "mean_difference": 0.25, "mean_absolute_difference_as_percent_of_the_mean_size": 31.4, "mean_absolute_difference_in_changes_between_members_as_percent_of_their_mean_size": null}, "ωB97M-V on a cluster against r²SCAN+rVV10": {"on_each_member's_sign": {"agree": 2, "disagree": 0}, "on_each_pair's_order": {"agree": 0, "disagree": 0, "too_close_to_tell": 1}, "mean_difference": 0.02, "mean_absolute_difference_as_percent_of_the_mean_size": 2.5, "mean_absolute_difference_in_changes_between_members_as_percent_of_their_mean_size": null}}}, {"quantity": "the reaction energy, in eV", "methods_and_checks": ["Plane-wave PAW DFT on slabs in VASP 6.6.1, with no zero-point terms. A learned potential proposed the structures, r²SCAN+rVV10 converged them, and any other method is a single point on those. This sort of step missed our check against measurements. Against 4 measured apparent activation energies, of silanes with silica's OH and of water with Al–CH₃, with zero-point terms added, r²SCAN+rVV10 was off by 0.27 eV on average (31% of their mean size), and too low in 2. On the same structures the error was 0.26 eV (30%) in HSE06-D3(BJ), 0.28 eV (33%) in rev-vdW-DF2, 0.48 eV (56%) in RPBE. Of 5 differences over 0.3 eV between those cases, r²SCAN+rVV10 had the right sign in 3, and was off by 0.45 eV (55%) on average. One reference was measured in supercritical CO₂, and one is our slope through two measured rates. No barrier of a metal precursor, or on a nitride, was checked. As a rough test of energies, one molecule's ligand exchanges in r²SCAN+rVV10 released this share of a whole cycle's measured heat, which includes the film's condensation: 72% for Al₂O₃. These checks, and any counts of repeated searches, are from calculations in our DFT code, another code. On our DFT code's structures for 81 cases, VASP's barriers and energies differed from that code's by a mean 0.016 eV in r²SCAN+rVV10 (1.4% of their mean size), by 0.009 eV or less in HSE06-D3(BJ) and RPBE (under 1%), and by 0.031 eV in rev-vdW-DF2 (3%). In the 38 quickest of 64 cases that were repeated whole, r²SCAN+rVV10's values differed by a median 0.013 eV (1%). But three of those searches ended with another path or site, and had values up to fourfold, or 1.5 eV, apart. RPBE has no dispersion term, so can put a state that dispersion binds, as it does a large adsorbed molecule, far too high. The methods' agreement is therefore also counted without it. A value “on a cluster” is a hybrid's on the slab, corrected to the named method on a cluster that is cut from it, and so isn't independent of that hybrid's."], "members": [{"member": "H₂O", "r²SCAN+rVV10": -0.95, "HSE06-D3(BJ)": -0.86, "rev-vdW-DF2": -0.86, "RPBE": -1.15}, {"member": "NH₃", "note": "Its own record lists a doubt.", "r²SCAN+rVV10": -0.73, "HSE06-D3(BJ)": -0.66, "rev-vdW-DF2": -0.66, "RPBE": -0.81}], "agreement": {"margin": 0.03, "all methods but RPBE": {"on_each_member's_sign": {"agree": 2, "disagree": 0}, "on_each_pair's_order": {"agree": 1, "disagree": 0}}, "all methods": {"on_each_member's_sign": {"agree": 2, "disagree": 0}, "on_each_pair's_order": {"agree": 1, "disagree": 0}}, "HSE06-D3(BJ) against r²SCAN+rVV10": {"on_each_member's_sign": {"agree": 2, "disagree": 0}, "on_each_pair's_order": {"agree": 1, "disagree": 0}, "mean_difference": 0.08, "mean_absolute_difference_as_percent_of_the_mean_size": 9.5, "mean_absolute_difference_in_changes_between_members_as_percent_of_their_mean_size": 9.1}, "rev-vdW-DF2 against r²SCAN+rVV10": {"on_each_member's_sign": {"agree": 2, "disagree": 0}, "on_each_pair's_order": {"agree": 1, "disagree": 0}, "mean_difference": 0.08, "mean_absolute_difference_as_percent_of_the_mean_size": 9.5, "mean_absolute_difference_in_changes_between_members_as_percent_of_their_mean_size": 9.1}, "RPBE against r²SCAN+rVV10": {"on_each_member's_sign": {"agree": 2, "disagree": 0}, "on_each_pair's_order": {"agree": 1, "disagree": 0}, "mean_difference": -0.14, "mean_absolute_difference_as_percent_of_the_mean_size": 16.7, "mean_absolute_difference_in_changes_between_members_as_percent_of_their_mean_size": 54.5}}}]}